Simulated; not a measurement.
{"formula": "Mn3Zn", "space_group": "P4/mmm", "property": "orbital make-up of the electronic states", "method": {"name": "r²SCAN, with Löwdin's projections of the states", "program": "our DFT code", "known_error": "In our tests on 61 crystals, our DFT code and VASP agreed within 0.05 eV on a centre and 1 point on a share nine times in ten, but another choice of orbitals often changes a share by 10 to 60% of itself, and typically moves a centre by 0.1 eV, or by 0.3 for an early metal's d and 0.7 for a metal's p."}, "notes": ["Our DFT code projects the states on free atoms' orbitals, made orthogonal by Löwdin's method, and our own script averages over energy, so counts and shares are approximate.", "A shell's centre is the mean energy of the middle 80% of its filled states, over all its element's atoms, and its marks are the means around their 10% and 90% points. Its count includes its share of the bonds, so a formally empty shell has one too.", "In our tests against measurement (in arXiv:1505.05245 and arXiv:2007.11150), r²SCAN put the d states of Zn and Cd 1.6 to 3.2 eV too high.", "Energies are from the Fermi level, and states are counted down to −12 eV, or −17 for Zn 3d. A shell may have gaps between its marks, so its centre is a mean and needn't be a level. Weight in a distant band can pull a mark far out, and the centre too.", "Densities of states are of both spins, and are converged to about 5%, except beside narrow peaks and in dips. Those at the Fermi level are averaged over about 0.1 eV, so beside a steep edge they take in its tail.", "The rest of the states lies in shells that aren't named, such as most elements' outer s, or in no orbital, as between the atoms. Most metals' empty p shells aren't projected on, so their neighbours' counts and shares take in part of that weight.", "The remaining notes are on the crystal's structure and ground state.", "A non-collinear magnetic order, of which none was calculated, may be lower.", "r²SCAN can give a metal moments that are too large, or that the real one lacks, and can choose the wrong order.", "r²SCAN's large moments on Mn made several metals' volumes over 5% too large in our tests."], "caution": "The crystal's structure or ground state is in some doubt; see the notes after the results.", "values": {"filled_shells": {"Mn 3d": {"electrons_per_atom": 5.6, "centre_eV": -3.47, "lower_mark_eV": -4.6, "upper_mark_eV": -1.5}, "Zn 3d": {"electrons_per_atom": 9.9, "centre_eV": -7.58, "lower_mark_eV": -7.8, "upper_mark_eV": -7.2}}, "states_at_the_fermi_level_per_eV_per_atom": 0.55, "mean_states_per_eV_per_atom_in_ranges_from_the_fermi_level": {"−1.5 to 0 eV": 0.52, "−0.3 to 0 eV": 0.52, "0 to 0.3 eV": 0.6, "0 to 1.5 eV": 1.11}, "shares_at_the_fermi_level_percent": {"Mn 3d": 69, "the rest": 31}, "states_at_the_fermi_level_per_eV_per_atom_of_its_element": {"Mn 3d": 0.5, "Zn 3d": 0.01}}, "structure": {"cell": {"a": 3.094, "c": 6.058}, "sites": [["Mn", "1a", 0, 0, 0], ["Mn", "2h", 0.5, 0.5, 0.2509], ["Zn", "1b", 0, 0, 0.5]], "relaxed_in": "r²SCAN", "starting_structure": "a calculated one from the Alexandria database"}, "ground_state": {"method": "r²SCAN", "program": "our DFT code", "energy_above_hull_meV_per_atom": 5, "magnetic_order": "ferrimagnetic"}, "notes_on_the_results": {"notes": ["Within 1.5 eV of the Fermi level the density of states, per eV and atom and averaged over about 0.1 eV, is highest (1.71) at +1.45 eV. Within 1.5 eV of the Fermi level it is lowest (0.49) at −0.70 eV.", "The remaining notes are on the crystal's structure and ground state.", "The crystal's relaxation moved far from the starting structure.", "The crystal's relaxation began in space group Pmmm with 4 atoms in the primitive cell, and ended within 0.03 Å of the higher symmetry of space group P4/mmm."]}, "run_times": {"this_property": ["Our DFT code, r²SCAN single point with density of states (4 atoms, 726 k-points, 4,851-point k-mesh for the density of states, spin-polarised): 70 s on 4 vCPUs (Intel Xeon)."]}}